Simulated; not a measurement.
{"formula": "LiHCl2", "space_group": "Cm", "property": "electric field gradients and quadrupole couplings", "method": {"name": "r²SCAN+rVV10", "program": "dft", "known_error": "In our tests on 74 crystals, 83 quadrupole couplings of various elements lay typically 10% from the measured ones, and within 25% four times in five, though small ones can be far off."}, "notes": ["The gradients are for atoms at rest. Vzz is the tensor's principal value of largest size. A coupling is the size of eQVzz/h, for the isotope's tabulated quadrupole moment Q (Stone, IAEA, INDC(NDS)-0833, 2021). A site's number counts its element's sites in the structure's order.", "Our tests had no ²H.", "The remaining notes are on the crystal's structure and ground state.", "The gap of a halide in r²SCAN+rVV10 is typically 25 to 35% too narrow, by our tests."], "caution": "Some of these results are doubtful; see the notes after them.", "values": {"sites": {"Li": {"Vzz_1e21_V_per_m2": 0.077, "asymmetry": 0.6, "isotope": "7Li", "quadrupole_coupling_size_MHz": 0.074, "highest_NQR_line_MHz": 0.039}, "H": {"Vzz_1e21_V_per_m2": 1.9, "asymmetry": 0.01, "isotope": "2H", "quadrupole_coupling_size_MHz": 0.131, "highest_NQR_line_MHz": 0.099}, "Cl1": {"Vzz_1e21_V_per_m2": 1.77, "asymmetry": 0.91, "Vzz_axis": "at 18° to the line to its nearest atom, an H", "isotope": "35Cl", "quadrupole_coupling_size_MHz": 3.5, "highest_NQR_line_MHz": 1.98}, "Cl2": {"Vzz_1e21_V_per_m2": 26.7, "asymmetry": 0.13, "Vzz_axis": "towards a neighbouring H", "isotope": "35Cl", "quadrupole_coupling_size_MHz": 52.8, "highest_NQR_line_MHz": 26.5}}}, "structure": {"cell": {"a": 6.631, "b": 3.895, "c": 6.775, "beta": 119.38}, "sites": [["Li", "2a", 0, 0, 0], ["H", "2a", 0.255, 0, 0.5591], ["Cl", "2a", 0.2802, 0, 0.8828], ["Cl", "2a", 0.3102, 0, 0.3965]], "relaxed_in": "r²SCAN+rVV10", "starting_structure": "a calculated one from the Alexandria database"}, "ground_state": {"method": "r²SCAN+rVV10", "program": "dft", "energy_above_hull_meV_per_atom": 38, "magnetic_order": "none"}, "notes_on_the_results": {"notes": ["By Löwdin's projections, Cl1's p orbital along the axis of Vzz holds 1.88 electrons, and the two across it 1.93 each on average; Cl2's p orbital along the axis of Vzz holds 1.43 electrons, and the two across it 1.97 each on average. These counts move charge from anions to cations, so they compare only between sites with like neighbours, and to about 0.03 electron. In our tests such counts followed large changes of a gradient, but not always those of about 10%.", "Where the asymmetry is near 1, Vzz's sign and axis say little."]}, "run_times": {"this_property": ["r²SCAN+rVV10 single point with electric field gradients (4 atoms, 600 k-points): 7 s on 4 vCPUs (AMD EPYC).", "r²SCAN+rVV10 single point (4 atoms, 600 k-points): 18 s on 4 vCPUs (Intel Xeon).", "Together these used 1.7 vCPU-minutes."]}}